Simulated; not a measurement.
{"formula": "La2YbPdPt2Sn3", "space_group": "Amm2", "property": "relaxed structure and formation energy", "method": {"name": "r²SCAN", "program": "dft", "known_error": "On alloys and other crystals with few anions or none in our tests, it missed measured formation enthalpies by 0.05 eV per atom and volumes by 1.5% on average. Its competing phases and elements may have used any of our builds. Put on one zero, their energies agreed within 0.13 meV per atom in nine of ten, but about one magnetic run in fifty ended in another state."}, "notes": ["A learned potential took the relaxation's first steps, and DFT finished it. No distortion of lower symmetry was looked for, except any that an order of spins or orbitals brings, so the crystal may be unstable against one.", "The values with spin–orbit coupling rest on a further run, with no atom moved and the spins started along c. All the others leave it out.", "The hull is built from a list of measured and predicted phases of these elements, in the same method. Most of those were relaxed by a learned potential and then loosely by DFT, which in a few left the potential's cell as it was.", "In our tests the cohesive energies of 22 transition metals missed by 0.4 eV per atom on average, and a compound carries its elements' errors in proportion.", "The states at the Fermi level are averaged over about 0.1 eV.", "A label such as Sn1 counts that element's sites, in the structure's order.", "Our list of phases has no other structure of this formula, so none was compared.", "r²SCAN binds trivalent Yb too weakly, by about 0.6 eV for each Yb atom beyond its usual error, and divalent YbCl₂ by 0.4, in our tests against measurement. It also puts Yb's filled 4f levels too high, which narrows the gap of a compound of divalent Yb or closes it. r²SCAN puts grey tin, the reference for Sn, about 0.1 eV per atom too far below white tin, the metal (against the real difference in Mehl et al., arXiv:2010.07168). So a metal's formation energy can be about 0.1 eV too high for each Sn atom, as our fit to measured intermetallics also finds, with a wide scatter. That changes its energy above the hull only where elemental Sn is a competing phase."], "caution": "Some of these results are doubtful; see the notes after them.", "structure": {"cell": {"a": 4.17, "b": 13.179, "c": 7.594}, "sites": [["La", "4d", 0, 0.2085, 0], ["Yb", "2a", 0, 0, 0.3783], ["Pd", "2a", 0, 0, 0.7876], ["Pt", "4e", 0.5, 0.1647, 0.2901], ["Sn", "2b", 0.5, 0, 0.0456], ["Sn", "4e", 0.5, 0.1215, 0.6612]], "relaxed_in": "r²SCAN", "before_relaxation": {"source": "a calculated one from the Open Quantum Materials Database", "space_group": "Amm2", "cell": {"a": 4.186, "b": 13.235, "c": 7.609}, "sites": [["La", "4d", 0, 0.2082, 0], ["Yb", "2a", 0, 0, 0.38], ["Pd", "2a", 0, 0, 0.7893], ["Pt", "4e", 0.5, 0.1662, 0.2896], ["Sn", "2b", 0.5, 0, 0.0481], ["Sn", "4e", 0.5, 0.122, 0.661]]}}, "values": {"formation_energy_eV_per_atom": -1.072, "energy_above_hull_meV_per_atom": 5, "cohesive_energy_eV_per_atom": 4.98, "band_gap_eV": 0.0, "states_at_fermi_level_per_eV_per_atom": 0.69, "unenhanced_sommerfeld_coefficient_mJ_per_K2_per_mol_of_atoms": 1.62, "density_g_per_cm3": 10.37, "volume_Å3_per_atom": 23.18, "magnetic_order": "antiferromagnetic", "kind_of_order_is_decided_in_this_method": false, "net_moment_μB_per_formula_unit": 0.0, "formation_energy_with_spin_orbit_eV_per_atom": -1.062, "band_gap_with_spin_orbit_eV": 0.0, "states_at_fermi_level_with_spin_orbit_per_eV_per_atom": 0.9, "dimensions_of_bonding": 3, "is_polar": true, "nearest_neighbours_Å": {"Pd–Sn": 2.8, "Pt–Sn": 2.86, "Yb–Pt": 3.08, "La–Pt": 3.09}, "neighbours": {"La": "4 Pt (2 at 3.09 and 2 at 3.11 Å), 1 Pd at 3.19 Å, 6 Sn (2 at 3.30, 2 at 3.47 and 2 at 3.50 Å), 2 Yb at 3.95 and 3.98 Å and 2 La at 3.95 Å", "Yb": "4 Pt at 3.08 Å, 1 Pd at 3.11 Å and 6 Sn (2 at 3.28 and 4 at 3.39 Å)", "Pd": "6 Sn (4 at 2.80 and 2 at 2.86 Å), 1 Yb at 3.11 Å and 2 La at 3.19 Å", "Pt": "3 Sn (1 at 2.86, 1 at 2.87 and 1 at 2.98 Å), 2 Yb at 3.08 Å and 4 La (2 at 3.09 and 2 at 3.11 Å)", "Sn1": "2 Pt at 2.86 Å, 2 Pd at 2.86 Å, 2 Yb at 3.28 Å, 2 Sn at 3.33 Å and 4 La at 3.47 Å", "Sn2": "2 Pd at 2.80 Å, 2 Pt at 2.87 and 2.98 Å, 2 Sn at 3.20 and 3.33 Å, 4 La (2 at 3.30 and 2 at 3.50 Å) and 2 Yb at 3.39 Å"}, "lowest_mixture_of_other_formulas": [{"formula": "La3PdPt2Sn3", "space_group": "P-62m", "share_of_atoms": 0.667, "formation_energy_eV_per_atom": -1.11, "structure_is_from": "OQMD"}, {"formula": "YbPtSn", "space_group": "Pnma", "share_of_atoms": 0.222, "formation_energy_eV_per_atom": -1.069, "structure_is_by_analogy": true}, {"formula": "YbPdSn", "space_group": "Pnma", "share_of_atoms": 0.111, "formation_energy_eV_per_atom": -0.894, "structure_is_from": "the Materials Project"}], "energy_above_that_mixture_meV_per_atom": 5}, "notes_on_the_results": {"notes": ["The formation energy is relative to double hcp La, fcc Yb, fcc Pd (ferromagnetic in r²SCAN, unlike the real metal; the moments lower that metal by about 10 meV per Pd atom), fcc Pt and grey Sn.", "The magnetic order is undecided, since the lowest states are too close to rank with confidence. DFT often gives a metal weak moments that the real one lacks, so this one's may not be real.", "Spin–orbit coupling's change in the states at the Fermi level is so large that it may come from a sharp peak in the density of states, and is then unreliable.", "Spin–orbit coupling takes its largest spin moment from 0.29 to 0.20 μB."]}, "run_times": {"relaxation_and_ground_state": ["The learned potential PET-MAD, first guess at the structure, which DFT may not use (9 atoms): 17 s on 4 vCPUs (AMD EPYC).", "r²SCAN single point (9 atoms, 54 k-points, spin-polarised): 3.0 min on 4 vCPUs (AMD EPYC).", "r²SCAN relaxation (9 atoms, 180 k-points, spin-polarised, 5 steps): 28 s on 16 vCPUs (Intel Xeon).", "r²SCAN single point, 5 runs (9 atoms, light settings): from 9 s (168 k-points) to 19 s (192 k-points, spin-polarised) on 4 vCPUs (AMD EPYC), summing to 82 s.", "r²SCAN single point, 10 runs (spin-polarised): from 9 s (9 atoms, 288 k-points, light settings) to 92 s (18 atoms, 240 k-points) on 16 vCPUs, summing to 8.3 min.", "r²SCAN single point with band energies (18 atoms, 240 k-points, bands at 185 k-points, spin-polarised): 2.4 min on 16 vCPUs (AMD EPYC).", "r²SCAN single point with density of states (18 atoms, 48 k-points, 384-point k-mesh for the density of states, spin-polarised): 44 s on 16 vCPUs (AMD EPYC).", "r²SCAN+SOC single point with density of states (18 atoms, 48 k-points, 384-point k-mesh for the density of states): 1.9 min on 16 vCPUs (AMD EPYC).", "Together these used 4.0 vCPU-hours."]}}